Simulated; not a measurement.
{"formula": "Ca2LaZn", "space_group": "P4mm", "property": "plasma frequency and Fermi velocity", "method": {"name": "r²SCAN", "program": "The DFT code and BoltzTraP2 26.3.1", "known_error": "In our tests on 28 metals, its plasma frequencies missed the measured ones by 13% in the median and were mostly too high, most of all in the magnets Fe and FeSn, at 1.7 and 2.6 times the measured."}, "notes": ["BoltzTraP2 interpolated the bands from 546 irreducible k-points. The sums over the Fermi surface are at 300 K, without spin–orbit coupling. The plasma frequency is Drude's, unscreened. All electrons are taken to have one mean free path λ, which isn't calculated. Correlations that make electrons heavier are left out.", "These are the figures of the magnetic order that is given, and can change much with that order."], "caution": "The crystal's structure or ground state is in some doubt; see the notes after the results.", "values": {"plasma_frequency_eV": 1.73, "rms_fermi_velocity_1e5_m_per_s": 2.51, "resistivity_times_mean_free_path_1e-16_ohm_m2": 45.1, "lowest_plasma_frequency_eV": 0.52, "highest_plasma_frequency_eV": 2.08, "resistivity_times_mean_free_path_along_best_axis_1e-16_ohm_m2": 31.6, "resistivity_times_mean_free_path_along_worst_axis_1e-16_ohm_m2": 310}, "structure": {"cell": {"a": 3.725, "c": 9.745}, "sites": [["Ca", "1a", 0, 0, 0], ["Ca", "1b", 0.5, 0.5, 0.3156], ["La", "1a", 0, 0, 0.6323], ["Zn", "1b", 0.5, 0.5, 0.8196]], "relaxed_in": "r²SCAN", "starting_structure": "a calculated one from the Alexandria database"}, "ground_state": {"method": "r²SCAN", "program": "dft", "energy_above_hull_meV_per_atom": 31, "magnetic_order": "antiferromagnetic"}, "notes_on_the_results": {"notes": ["The plasma frequency is 2.08 eV in the ab plane and 0.52 along c, with a root mean square of 1.73. On their own k-mesh, these sums have 0.61 states per eV and atom at the Fermi level.", "The resistivity times λ is 31.6 × 10⁻¹⁶ Ω m² in the ab plane and 310 along c, with a harmonic mean of 45.1.", "The remaining notes are on the crystal's structure and ground state.", "Another structure of this formula, one from Alexandria in space group I4/mmm, lies 25 meV per atom below the crystal.", "DFT often gives a metal weak moments that the real one lacks, so this one's may not be real."]}, "run_times": {"this_property": ["r²SCAN single point with band energies, 7 runs (8 atoms, 784 k-points, spin-polarised): from 55 s (bands at 45 k-points) to 3.8 min (bands at 320 k-points) on 16 vCPUs (Intel Xeon), summing to 15 min.", "BoltzTraP2, band interpolation and Boltzmann transport, 4 runs (8 atoms, 12 bands): from 3 s (45 irreducible k-points) to 5 s (546 irreducible k-points) on 4 vCPUs (AMD EPYC), summing to 17 s.", "Together these used 4.0 vCPU-hours."]}}